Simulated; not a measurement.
{"formula": "BaGe3Se4", "space_group": "Pm", "property": "relaxed structure and formation energy", "method": {"name": "r²SCAN+rVV10", "program": "dft"}, "notes": ["A learned potential took the relaxation's first steps, and DFT finished it. No distortion of lower symmetry was looked for, except any that an order of spins or orbitals brings, so the crystal may be unstable against one.", "The hull is built from a list of measured and predicted phases of these elements, in the same method. Most of those were relaxed by a learned potential and then loosely by DFT, which in a few left the potential's cell as it was.", "A label such as Ge1 counts that element's sites, in the structure's order.", "The formation energy is relative to bcc Ba, diamond Ge and trigonal Se.", "Our list of phases has no other structure of this formula, so none was compared."], "caution": "Some of these results are doubtful; see the notes after them.", "structure": {"cell": {"a": 4.53, "b": 4.014, "c": 11.561, "beta": 89.14}, "sites": [["Ba", "1a", 0, 0, 0], ["Ge", "1a", 0.2051, 0, 0.4902], ["Ge", "1b", 0.5513, 0.5, 0.2983], ["Ge", "1b", 0.8157, 0.5, 0.7665], ["Se", "1a", 0.4659, 0, 0.7715], ["Se", "1a", 0.9234, 0, 0.2956], ["Se", "1b", 0.4973, 0.5, 0.0871], ["Se", "1b", 0.874, 0.5, 0.5562]], "relaxed_in": "r²SCAN+rVV10", "before_relaxation": {"source": "a calculated one from the Open Quantum Materials Database", "space_group": "Pm", "cell": {"a": 4.528, "b": 4.114, "c": 11.741, "beta": 90.21}, "sites": [["Ba", "1a", 0, 0, 0], ["Ge", "1a", 0.2094, 0, 0.4984], ["Ge", "1b", 0.56, 0.5, 0.2956], ["Ge", "1b", 0.7978, 0.5, 0.7644], ["Se", "1a", 0.4444, 0, 0.7675], ["Se", "1a", 0.9347, 0, 0.2979], ["Se", "1b", 0.5029, 0.5, 0.0834], ["Se", "1b", 0.8702, 0.5, 0.5549]]}}, "values": {"formation_energy_eV_per_atom": -0.722, "energy_above_hull_meV_per_atom": 107, "cohesive_energy_eV_per_atom": 3.87, "band_gap_eV": 0.76, "gap_is_direct": true, "least_direct_gap_eV": 0.76, "density_g_per_cm3": 5.3, "volume_Å3_per_atom": 26.27, "magnetic_order": "none", "dimensions_of_bonding": 3, "is_polar": true, "nearest_neighbours_Å": {"Ge–Se": 2.44, "Ba–Se": 3.19}, "neighbours": {"Ba": "7 Se at 3.19 to 3.61 Å and 2 Ge at 3.48 Å", "Ge1": "3 Se (1 at 2.60 and 2 at 2.61 Å) [GeSe₃ trigonal pyramid]", "Ge2": "3 Se (1 at 2.46 and 2 at 2.62 Å) [GeSe₃ trigonal pyramid]", "Ge3": "3 Se (1 at 2.44 and 2 at 2.56 Å) [GeSe₃ trigonal pyramid]", "Se1": "2 Ge at 2.56 Å (103° apart) and 2 Ba at 3.36 and 3.61 Å", "Se2": "3 Ge (1 at 2.60 and 2 at 2.62 Å) and 1 Ba at 3.43 Å", "Se3": "1 Ge at 2.46 Å and 4 Ba at 3.19 Å", "Se4": "3 Ge (1 at 2.44 and 2 at 2.61 Å)"}, "shortest_distances_of_other_pairs_Å": {"Ge–Ge": 3.36}, "lowest_mixture_of_other_formulas": [{"formula": "Ba2Ge2Se5", "space_group": "Pnma", "share_of_atoms": 0.562, "formation_energy_eV_per_atom": -1.312, "structure_is_from": "the Materials Project"}, {"formula": "GeSe", "space_group": "R-3m", "share_of_atoms": 0.375, "formation_energy_eV_per_atom": -0.242, "structure_is_from": "Alexandria"}, {"formula": "Ge", "share_of_atoms": 0.062}], "energy_above_that_mixture_meV_per_atom": 107}, "notes_on_the_results": {"notes": ["Through its 7 Se, Ba shares faces with 2 Ba, edges with 2 Ba and 2 Ge, and corners with 4 Ba and 7 Ge. Through its 3 Se, Ge1 shares corners with 1 Ba and 6 Ge (Ge–Se–Ge 100 to 110°). Through its 3 Se, Ge2 shares edges with 2 Ba, and corners with 2 Ba and 4 Ge (Ge–Se–Ge 100 to 108°). Through its 3 Se, Ge3 shares corners with 4 Ba and 4 Ge (Ge–Se–Ge 103 to 110°).", "The GeSe in the mixture lies 29 meV per atom below a measured form, which is in space group Pnma (COD 1528768).", "No moments survive from a start with parallel spins.", "The band gap is direct, at the zone-boundary point k = (0.5, 0, 0). Here k is in the reciprocal axes of the conventional cell.", "At its size, the gap in r²SCAN+rVV10 is typically 20 to 40% too narrow, by our tests, and can be under half the real one."], "on_the_method": {"known_error": "On compounds with a large volume per atom in our tests, it missed measured formation enthalpies by 0.06 eV per atom and volumes by 1.7% on average. Its competing phases and elements may have used any of our builds. Put on one zero, their energies agreed within 0.13 meV per atom in nine of ten, but about one magnetic run in fifty ended in another state."}}, "run_times": {"relaxation_and_ground_state": ["The learned potential PET-MAD, first guess at the structure, which DFT may not use (8 atoms): 17 s on 4 vCPUs (AMD EPYC).", "r²SCAN+rVV10 single point, 2 runs (8 atoms): 18 s (50 k-points, spin-polarised) and 23 s (192 k-points) on 4 vCPUs (AMD EPYC).", "r²SCAN+rVV10 relaxation (8 atoms, 50 k-points, 8 steps): 24 s on 4 vCPUs (AMD EPYC).", "r²SCAN+rVV10 single point with band energies (8 atoms, 100 k-points, bands at 190 k-points): 11 s on 16 vCPUs (AMD EPYC).", "r²SCAN+rVV10 single point with band energies (8 atoms, 100 k-points, bands at 5 k-points): 16 s on 4 vCPUs (AMD EPYC).", "Together these used 9.5 vCPU-minutes."]}}